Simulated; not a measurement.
{"formula": "Mn3GeBr8", "space_group": "R-3m", "property": "a calculation that gave no result", "of": {"calculation": "magnetocrystalline anisotropy", "settings": {"functional": "r2SCAN", "self-consistent": false}}, "method": {"name": "magnetocrystalline anisotropy, for the crystal as relaxed in r²SCAN+U+rVV10 (U = 1.7 eV on Mn)", "program": "dft"}, "notes": ["The remaining notes are on the crystal's structure and ground state.", "In our tests on five chlorides and bromides, the gap in r²SCAN with a U was up to 1.5 eV too narrow.", "r²SCAN+U+rVV10 can choose the wrong magnetic order, or give one to a crystal that really has none."], "structure": {"cell": {"a": 7.806, "c": 18.801}, "sites": [["Mn", "9d", 0.5, 0, 0.5], ["Ge", "3b", 0, 0, 0.5], ["Br", "6c", 0, 0, 0.2469], ["Br", "18h", 0.1615, 0.8385, 0.0848]], "relaxed_in": "r²SCAN+U+rVV10 (U = 1.7 eV on Mn)", "starting_structure": "a calculated one from the Alexandria database"}, "ground_state": {"method": "r²SCAN+U+rVV10", "program": "dft", "energy_above_hull_meV_per_atom": 7, "magnetic_order": "antiferromagnetic"}, "notes_on_the_results": {"notes": ["The anisotropy is not settled, since the spins' response to spin–orbit coupling comes out unstable. An unstable response may be the method's fault, or the calculated collinear order may be no minimum.", "The remaining notes are on the crystal's structure and ground state.", "The crystal's relaxation began in space group C2/m with 12 atoms in the primitive cell, and ended within 0.03 Å of the higher symmetry of space group R-3m."]}, "run_times": {"this_calculation": ["r²SCAN single point with force-theorem magnetic anisotropy, stopped by an error, 3 runs (24 atoms, 18 k-points, spin-polarised): 1.8 to 2.1 min each on 16 vCPUs, summing to 5.9 min."]}}